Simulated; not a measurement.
{"formula": "NiPdVSe4", "space_group": "Imma", "property": "electric field gradients and quadrupole couplings", "method": {"name": "r²SCAN", "program": "our DFT code", "known_error": "In our tests on 74 crystals, none a known magnet or with a U, 83 quadrupole couplings lay typically 10% from the measured ones, but small ones can be far off, and in four salts with nearly degenerate d orbitals Fe's Mössbauer splittings were mostly 1.6 to 3 times too large."}, "notes": ["The gradients are for atoms at rest. Vzz is the tensor's principal value of largest size. A coupling is the size of eQVzz/h, for the isotope's tabulated quadrupole moment Q (Stone, IAEA, INDC(NDS)-0833, 2021). A site's number counts its element's sites in the structure's order.", "The gradient at Ni is less sure than the known error says. In our repeats of gradients over 0.3 × 10²¹ V/m² that passed our other checks, our DFT code's and VASP's sizes differed by over a quarter at 17 of 48 sites of Ni and 12 of 44 of Ir, against 4% of all others.", "The gradients are those of the magnetic state, whose order, uneven filling of the orbitals or slight distortion can give a site a gradient or an asymmetry that the structure's symmetry forbids. Where it makes a site's atoms differ, the largest is given. An NQR line leaves out the hyperfine field of that order, which would split it.", "The remaining notes are on the crystal's structure and ground state.", "Without a U, r²SCAN can turn an insulating sulfide or selenide with moments into a metal, as r²SCAN did GaV₄S₈ in our tests, though most such metals had no gap in HSE06 either.", "r²SCAN can give a metal moments that are too large, or that the real one lacks, and can choose the wrong order."], "caution": "Some of these results are doubtful; see the notes after them.", "structure": {"cell": {"a": 7.073, "b": 7.399, "c": 10.576}, "sites": [["Ni", "4a", 0, 0, 0], ["Pd", "4e", 0, 0.25, 0.6271], ["V", "4c", 0.25, 0.25, 0.25], ["Se", "8h", 0, 0.0126, 0.231], ["Se", "8i", 0.2252, 0.25, 0.0102]], "relaxed_in": "r²SCAN", "starting_structure": "a calculated one from the Alexandria database"}, "values": {"sites": {"Ni": {"Vzz_1e21_V_per_m2": 0.99, "asymmetry": 0.35, "isotope": "61Ni", "quadrupole_coupling_size_MHz": 3.88, "highest_NQR_line_MHz": 1.98}, "Pd": {"Vzz_1e21_V_per_m2": null}, "V": {"Vzz_1e21_V_per_m2": -3.81, "asymmetry": 0.86, "Vzz_axis": "towards a neighbouring Se", "isotope": "51V", "quadrupole_coupling_size_MHz": 4.79, "highest_NQR_line_MHz": 0.946}, "Se1": {"Vzz_1e21_V_per_m2": 17.4, "asymmetry": 0.39}, "Se2": {"Vzz_1e21_V_per_m2": -18.7, "asymmetry": 0.32}}}, "ground_state": {"method": "r²SCAN", "program": "our DFT code", "energy_above_hull_meV_per_atom": 80, "magnetic_order": "ferromagnetic"}, "notes_on_the_results": {"notes": ["In 10²¹ V/m², Vzz comes out as +2.91 (asymmetry 0.55) at Pd. That isn't given as a value, since it's what is left of large parts that cancel, on which our codes have disagreed.", "By Löwdin's projections, V's d orbitals hold 3.74 electrons, and dxy + dx²−y² − (dxz + dyz)/2 − dz² is −0.24, with z along the axis of Vzz. These counts move charge from anions to cations, so they compare only between sites with like neighbours, and to about 0.03 electron. A positive imbalance makes Vzz more positive, but uneven p orbitals, which aren't counted, often outweigh it.", "At Ni, Se1 and Se2, a coarser mesh of k-points may change the gradient by up to a quarter, or by 0.04 × 10²¹ V/m² where it is small.", "Where the asymmetry is near 1, Vzz's sign and axis say little."]}, "run_times": {"this_property": ["Our DFT code, r²SCAN single point with electric field gradients, 2 runs (14 atoms, spin-polarised): 2.1 min (7×7×7 k-mesh) and 3.5 min (9×9×9 k-mesh) on 16 vCPUs (Intel Xeon).", "Our DFT code, r²SCAN single point (14 atoms, 384 k-points, spin-polarised): 2.5 min on 16 vCPUs (Intel Xeon).", "Together these used 2.2 vCPU-hours."]}}